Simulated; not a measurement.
{"material": "amorphous SiO₂/largely crystalline HfO₂ with an oxide layer of 75% Eu and 25% Ga", "family": "dipole layers between amorphous silica and largely crystalline hafnia", "design": {"dopant": "Ga", "codopant": "Eu", "share": 75}, "added_cations_1e14_per_cm2": {"Eu": 5.44, "Ga": 1.81}, "method": "Learned potentials made this structure. NEP89 quenched the two films, and PET-MAD relaxed them, and then, with every mass set to 25 u, melted the middle of the stack at 5000 K, held it at 3200 K for 4.5 ps, cooled it to 1400 K in 9 ps and then to 100 K, and relaxed it. r²SCAN in VASP at 420 eV (PAW, Γ point, dipole correction) then relaxed it for up to 12 steps, towards 0.12 eV/Å. Atoms tagged 0 stayed where the potentials put them, and those tagged 2 moved as one body. A threshold shift is the vacuum step of a blank, which is the same stack with a layer of HfO₂, less this stack's. The learned potential is poor for open 4f shells, so it melted Y in place of Eu, and only the DFT relaxation tells the two apart. There Eu is trivalent, with its 4f electrons held in the core, so their levels are left out of the gap. Our DFT code has no PAW file of Eu, Gd or Yb with 4f in the core, so VASP calculated these cells. The undoped ones are our DFT code's.", "check_against_measurements": "This method missed its check: for six elements, differences between mean shifts were 0.32 V off, where 0.25 was allowed and predicting no change gives 0.44. That supports a large change's direction, and not its size. The other quantities are unchecked. No measured shift was compared for Eu. No measured shift was compared for Ga.", "limits": "There is no silicon channel, gate metal or fixed charge, and the layer was put at the interface by hand. The potentials have no explicit long-range electrostatics. PET-MAD's energies favour large dipoles more than r²SCAN's do, so it probably exaggerates differences between layers. The slab's free faces can set its gap. The melt's height is fixed by an assumed volume for each oxide, which the added thickness mostly repeats.", "note": "This is one small glass. Its step scatters from glass to glass by 0.6 to 1.2 V, depending on the layer, so only the mean of many is a prediction. A state's shares are of its weight inside VASP's PAW spheres, and another division would give other shares.", "zero_of_the_shifts": "The blank only adds HfO₂ to HfO₂, which should shift nothing, yet its vacuum step lies 0.26 ± 0.05 V from that of the stack with no layer, for an unknown cause. So the zero of these shifts is unsure by about that much, and those from the blank were mostly more negative than the measured ones.", "threshold_shift_of_all_cells_V": {"mean": -0.338, "standard_error": 0.074, "cells": 128, "mean_from_the_stack_with_no_layer": -0.073}, "r2SCAN": {"vacuum_step_hafnia_less_silica_eV": -0.174, "slab_gap_eV": 3.873, "highest_filled_state_shares": {"Si": 0.0, "O": 0.94, "Hf": 0.06, "Eu": 0.0, "Ga": 0.0}, "lowest_empty_state_shares": {"Si": 0.31, "O": 0.51, "Hf": 0.02, "Eu": 0.13, "Ga": 0.03}, "threshold_shift_V": -1.658, "largest_force_left_eV_per_angstrom": 0.106, "dopants": {"Eu": {"effective_coordination_number": 5.46, "oxygen_bond_angstrom": 2.302, "share_of_its_oxygens_on_Si": 0.56, "share_of_its_oxygens_on_Hf": 0.65}, "Ga": {"effective_coordination_number": 3.93, "oxygen_bond_angstrom": 1.849, "share_of_its_oxygens_on_Si": 0.5, "share_of_its_oxygens_on_Hf": 0.5}}, "Si_O_Si_bridges": 38, "oxygens_on_one_Si": 20, "O_O_bonds": 0}, "structure_from_the_learned_potentials": {"cell_angstrom": [10.5, 10.5, 29.0], "elements": "Si O O O O Si O Si O O O O O O O O Si O O O O Si Si O Si Si Si Si O O O O O O O O O Si O O O Si Si O O O Si O Si Si Si Si O O Si O O O O O O O Si Si O O Si Si O Si O O Hf O O O Hf O O Hf O Hf Hf Hf O O O Hf Hf Hf O O O O O O O O O O O Hf O Hf Hf O O O Hf Hf O Hf O Hf O O O O O Hf Hf O O O O O Hf O O O O Hf Hf O Hf O O O O O O O Hf Hf O O O O O O O Eu O Eu Ga O O Eu Eu Eu Ga O O Eu", "tags": "11111001100110100000000001110111011111111100100110011011011010110000000121211111112121121212121212212222112111111121222221222111221221112222122211111111111111111111", "positions_angstrom": [[10.411, 9.188, 10.905], [6.541, 4.364, 11.783], [5.956, 6.924, 11.565], [2.265, 5.754, 12.16], [3.954, 10.477, 10.292], [8.188, 0.898, 6.805], [1.486, 5.811, 5.156], [6.273, 10.324, 13.918], [10.205, 5.453, 12.031], [5.612, 6.841, 7.152], [10.018, 4.666, 8.415], [9.429, 9.105, 14.855], [6.44, 3.847, 18.752], [2.063, 1.444, 7.776], [8.973, 9.056, 10.2], [3.98, 1.221, 5.827], [5.26, 0.381, 6.398], [0.76, 6.857, 7.471], [5.217, 0.581, 7.999], [10.128, 4.132, 5.909], [8.543, 2.496, 7.132], [6.962, 6.324, 7.951], [1.515, 7.2, 6.065], [6.756, 0.891, 5.993], [4.861, 9.972, 9.107], [0.973, 6.184, 11.27], [9.288, 10.229, 13.702], [6.567, 7.387, 13.01], [9.312, 0.175, 5.831], [6.534, 10.081, 15.488], [0.644, 4.57, 14.255], [10.142, 9.838, 12.385], [3.102, 7.544, 6.279], [0.581, 7.745, 11.41], [4.332, 5.12, 10.614], [5.13, 1.766, 17.231], [6.306, 9.445, 9.738], [1.039, 0.612, 18.01], [0.995, 9.934, 9.977], [0.708, 1.806, 9.841], [6.553, 5.568, 9.322], [3.314, 4.526, 11.687], [1.259, 4.335, 5.869], [4.125, 8.691, 8.414], [1.391, 5.782, 9.789], [7.865, 5.227, 7.086], [2.407, 1.551, 6.146], [3.521, 10.351, 16.202], [8.097, 5.784, 16.768], [0.943, 5.465, 8.292], [9.067, 4.085, 7.164], [7.768, 9.15, 9.114], [7.78, 0.221, 13.331], [0.387, 9.993, 7.695], [10.193, 4.088, 12.995], [1.01, 10.038, 16.723], [1.448, 0.438, 5.45], [8.707, 3.746, 13.506], [5.818, 8.868, 13.213], [7.754, 7.709, 8.384], [0.255, 2.85, 12.166], [8.077, 10.421, 8.15], [5.928, 5.462, 10.816], [1.436, 2.134, 11.306], [0.643, 8.482, 5.512], [5.111, 9.277, 6.074], [0.287, 9.986, 6.072], [4.492, 8.036, 6.957], [2.027, 2.975, 5.412], [0.948, 0.635, 8.696], [1.867, 4.512, 7.372], [2.523, 3.305, 11.001], [8.411, 9.812, 22.306], [8.798, 2.926, 16.24], [4.53, 9.805, 23.792], [8.826, 2.88, 20.145], [2.261, 5.546, 18.701], [5.996, 6.829, 19.933], [4.747, 8.206, 16.55], [3.482, 2.855, 17.299], [2.105, 4.868, 16.795], [4.265, 8.012, 19.462], [0.576, 1.051, 23.403], [2.746, 8.407, 15.96], [7.296, 1.063, 22.022], [8.519, 6.385, 20.183], [5.046, 0.72, 13.41], [5.828, 1.058, 23.416], [5.266, 6.273, 16.234], [3.168, 6.296, 22.311], [9.036, 6.255, 15.589], [1.722, 9.798, 23.83], [4.464, 4.213, 15.791], [4.531, 6.3, 23.793], [2.503, 9.243, 14.072], [1.723, 6.296, 23.83], [3.397, 6.275, 20.276], [6.976, 6.312, 23.844], [1.726, 2.797, 23.829], [0.697, 6.254, 19.783], [4.581, 4.556, 21.828], [0.579, 8.049, 23.407], [4.577, 1.053, 21.831], [0.578, 4.549, 23.406], [2.718, 4.74, 14.835], [5.836, 9.168, 18.743], [4.534, 2.808, 23.785], [0.892, 7.543, 15.714], [9.056, 1.012, 19.429], [9.744, 4.775, 19.746], [10.305, 1.639, 17.796], [6.962, 2.754, 17.144], [0.84, 3.974, 18.834], [7.625, 7.982, 19.239], [9.824, 1.063, 21.819], [3.56, 3.848, 19.068], [9.828, 8.057, 21.823], [4.581, 8.048, 21.834], [9.781, 9.812, 23.777], [5.827, 4.558, 23.418], [8.414, 6.312, 22.311], [6.721, 2.3, 14.976], [7.299, 8.06, 22.026], [6.976, 2.81, 23.838], [6.973, 9.81, 23.835], [2.458, 7.704, 18.179], [5.234, 4.977, 19.742], [8.324, 9.732, 20.168], [2.05, 1.048, 22.015], [9.782, 6.307, 23.784], [7.598, 1.113, 18.089], [8.412, 2.813, 22.307], [3.167, 9.799, 22.313], [9.414, 8.313, 18.147], [5.337, 10.179, 17.01], [7.139, 6.966, 17.378], [9.825, 4.56, 21.822], [2.054, 8.047, 22.022], [7.298, 4.565, 22.027], [2.05, 4.548, 22.016], [2.406, 1.416, 18.127], [9.784, 2.808, 23.779], [5.829, 8.056, 23.42], [3.166, 2.8, 22.308], [0.439, 10.429, 19.354], [2.082, 1.036, 12.332], [3.881, 4.124, 13.163], [4.463, 5.984, 18.054], [3.044, 9.384, 20.189], [8.146, 7.54, 12.99], [6.06, 6.368, 14.199], [1.832, 0.729, 14.659], [3.42, 6.573, 15.148], [0.928, 8.387, 19.933], [10.169, 8.619, 16.558], [2.193, 2.672, 15.608], [9.977, 1.086, 14.331], [3.755, 9.924, 12.302], [9.982, 7.07, 13.959], [6.126, 4.076, 13.861], [8.508, 2.244, 14.595], [6.896, 4.811, 16.191], [9.044, 4.99, 17.827], [0.19, 3.633, 16.786]]}, "structure_after_r2SCAN": {"cell_angstrom": [10.5, 10.5, 29.0], "elements": "Si O O O O Si O Si O O O O O O O O Si O O O O Si Si O Si Si Si Si O O O O O O O O O Si O O O Si Si O O O Si O Si Si Si Si O O Si O O O O O O O Si Si O O Si Si O Si O O Hf O O O Hf O O Hf O Hf Hf Hf O O O Hf Hf Hf O O O O O O O O O O O Hf O Hf Hf O O O Hf Hf O Hf O Hf O O O O O Hf Hf O O O O O Hf O O O O Hf Hf O Hf O O O O O O O Hf Hf O O O O O O O Eu O Eu Ga O O Eu Eu Eu Ga O O Eu", "tags": "11111001100110100000000001110111011111111100100110011011011010110000000121211111112121121212121212212222112111111121222221222111221221112222122211111111111111111111", "positions_angstrom": [[10.355, 9.313, 10.919], [6.402, 4.478, 11.713], [5.854, 7.066, 11.465], [2.146, 5.894, 12.135], [3.889, 10.532, 10.208], [8.188, 0.898, 6.805], [1.486, 5.811, 5.156], [6.084, 10.548, 13.801], [10.053, 5.616, 11.878], [5.612, 6.841, 7.152], [10.018, 4.666, 8.415], [9.177, 9.364, 14.794], [6.146, 4.154, 18.64], [2.063, 1.444, 7.776], [8.961, 9.092, 10.175], [3.98, 1.221, 5.827], [5.26, 0.381, 6.398], [0.76, 6.857, 7.471], [5.217, 0.581, 7.999], [10.128, 4.132, 5.909], [8.543, 2.496, 7.132], [6.962, 6.324, 7.951], [1.515, 7.2, 6.065], [6.756, 0.891, 5.993], [4.861, 9.972, 9.107], [0.868, 6.327, 11.223], [9.093, 10.467, 13.618], [6.441, 7.616, 12.894], [9.312, 0.175, 5.831], [6.322, 10.279, 15.371], [0.483, 4.819, 14.111], [10.003, 10.006, 12.351], [3.102, 7.544, 6.279], [0.548, 7.896, 11.428], [4.205, 5.289, 10.536], [4.897, 2.1, 17.054], [6.297, 9.452, 9.736], [0.819, 1.054, 17.881], [0.983, 10.007, 9.998], [0.6, 1.863, 9.755], [6.504, 5.592, 9.299], [3.183, 4.668, 11.595], [1.259, 4.335, 5.869], [4.125, 8.691, 8.414], [1.345, 5.896, 9.77], [7.865, 5.227, 7.086], [2.407, 1.551, 6.146], [3.313, 10.619, 16.051], [7.875, 6.089, 16.638], [0.943, 5.465, 8.292], [9.067, 4.085, 7.164], [7.752, 9.155, 9.108], [7.59, 0.44, 13.202], [0.387, 9.993, 7.695], [10.026, 4.276, 12.872], [0.789, 10.427, 16.639], [1.448, 0.438, 5.45], [8.552, 3.927, 13.386], [5.679, 9.087, 13.062], [7.754, 7.709, 8.384], [0.112, 3.04, 12.045], [8.077, 10.421, 8.15], [5.811, 5.585, 10.76], [1.292, 2.306, 11.2], [0.643, 8.482, 5.512], [5.111, 9.277, 6.074], [0.287, 9.986, 6.072], [4.492, 8.036, 6.957], [2.027, 2.975, 5.412], [0.948, 0.635, 8.696], [1.867, 4.512, 7.372], [2.372, 3.483, 10.867], [8.202, 10.241, 22.134], [8.516, 3.278, 16.126], [4.322, 10.234, 23.62], [8.613, 3.298, 19.993], [2.06, 5.908, 18.571], [5.78, 7.218, 19.735], [4.523, 8.522, 16.55], [3.304, 3.286, 17.187], [1.985, 5.223, 16.658], [4.063, 8.415, 19.288], [0.368, 1.48, 23.231], [2.54, 8.672, 15.904], [7.087, 1.492, 21.851], [8.317, 6.804, 20.03], [4.803, 0.89, 13.33], [5.619, 1.487, 23.244], [5.07, 6.616, 16.124], [2.959, 6.725, 22.14], [8.891, 6.331, 15.437], [1.513, 10.227, 23.658], [4.294, 4.566, 15.656], [4.322, 6.729, 23.622], [2.184, 9.431, 14.009], [1.514, 6.725, 23.659], [3.202, 6.692, 20.109], [6.767, 6.741, 23.672], [1.517, 3.226, 23.658], [0.502, 6.619, 19.643], [4.372, 4.985, 21.657], [0.37, 8.478, 23.235], [4.368, 1.482, 21.659], [0.369, 4.978, 23.234], [2.571, 5.044, 14.69], [5.656, 9.579, 18.613], [4.325, 3.237, 23.614], [0.664, 7.842, 15.739], [8.867, 1.429, 19.314], [9.544, 5.186, 19.607], [10.077, 2.059, 17.642], [6.732, 3.06, 17.066], [0.618, 4.38, 18.663], [7.409, 8.39, 19.099], [9.615, 1.492, 21.647], [3.315, 4.228, 18.996], [9.619, 8.486, 21.652], [4.372, 8.477, 21.662], [9.572, 10.241, 23.605], [5.618, 4.987, 23.246], [8.205, 6.741, 22.14], [6.516, 2.461, 14.899], [7.09, 8.489, 21.854], [6.768, 3.238, 23.666], [6.764, 10.239, 23.664], [2.275, 8.053, 18.029], [5.007, 5.358, 19.609], [8.141, 10.138, 20.019], [1.841, 1.477, 21.843], [9.573, 6.736, 23.613], [7.4, 1.458, 17.984], [8.203, 3.242, 22.136], [2.958, 10.228, 22.141], [9.21, 8.702, 18.063], [5.123, 10.524, 16.872], [6.98, 7.346, 17.188], [9.616, 4.989, 21.651], [1.845, 8.476, 21.85], [7.089, 4.994, 21.856], [1.841, 4.977, 21.845], [2.205, 1.829, 17.908], [9.575, 3.237, 23.607], [5.62, 8.485, 23.249], [2.957, 3.229, 22.136], [0.254, 10.921, 19.257], [1.944, 1.224, 12.212], [3.725, 4.27, 13.07], [4.258, 6.271, 17.897], [2.865, 9.796, 20.004], [8.021, 7.782, 12.877], [5.9, 6.662, 14.11], [1.706, 1.048, 14.575], [3.238, 6.907, 15.019], [0.674, 8.794, 19.778], [9.971, 9.029, 16.484], [2.093, 3.067, 15.452], [9.781, 1.327, 14.237], [3.537, 9.986, 12.238], [9.903, 7.335, 13.878], [5.956, 4.308, 13.826], [8.307, 2.462, 14.53], [6.644, 5.122, 16.134], [8.765, 5.33, 17.755], [-0.061, 4.093, 16.582]]}, "run_times": ["melt and quench of 2 cells with the learned potential PET-MAD, 64 runs (164 atoms): 2,820 to 4,438 s each on 4 vCPUs (AMD EPYC, Intel Xeon).", "r²SCAN relaxation in VASP, 128 runs (164 atoms): 998 to 4,667 s each on 16 vCPUs (AMD EPYC, Intel Xeon).", "HSE06 single point in VASP, 4 runs (164 atoms): 1,735 to 1,908 s each on 16 vCPUs (AMD EPYC, Intel Xeon)."]}